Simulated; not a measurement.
{"formula": "Sr2CoOsO6", "space_group": "I4/m", "property": "surface energy and work function", "of": {"face": "(1 0 0)", "termination": "half a plane of O, with half a plane of O at 0.28 Å and Sr2CoOsO2 at 1.50 Å beneath it as cut"}, "method": {"name": "r²SCAN on a slab", "program": "dft", "known_error": "In our r²SCAN tests on four faces of Fe and Ni, work functions were 0.25 to 1.0 eV too low, and Fe's mean surface energy matched measurement; other magnets' are untested."}, "notes": ["The slab was started in the crystal's magnetic order, and no other was tried at the face.", "The surface stress is rough: in our test on one face of a metal, it went from 0.8 to 1.9 N/m with the mesh and the thickness.", "The moments are sizes, for each element's outermost atoms, however deep those lie. Each is within a sphere whose radius is about 0.4 of its atom's shortest bond, so a change in that bond at the face changes the value by that alone.", "The cut isn't flat, but goes round some atoms.", "The cut breaks 27.1 Sr–O (2.61 to 3.00 Å) and 9.0 Co–O (1.90 to 2.05 Å) bonds per nm², for the two new faces together.", "The slab's atoms weren't shaken in DFT, so any distortion that orders the orbitals at the face may have been missed. In our tests with a U on six faces whose ions have a choice of orbitals, shaking lowered two surface energies, by 12 and 23%.", "The slab is bare and stoichiometric. A learned potential (PET-OMat) chose its cut and starting positions, from which r²SCAN relaxed it. A reconstruction may have been missed, and no other thickness was tried.", "The values leave out spin–orbit coupling.", "The remaining notes are on the crystal's structure and ground state.", "Without a U, r²SCAN can turn an insulating oxide or halide with moments into a metal.", "The magnetic orders were compared without spin–orbit coupling, which is strong on Os, and can change which is lowest.", "r²SCAN can give a metal moments that are too large, or that the real one lacks, and can choose the wrong order."], "caution": "Some of these results are doubtful; see the notes after them.", "structure": {"cell": {"a": 5.483, "c": 8.049}, "sites": [["Sr", "4d", 0, 0.5, 0.25], ["Co", "2a", 0, 0, 0], ["Os", "2b", 0, 0, 0.5], ["O", "4e", 0, 0, 0.2592], ["O", "8h", 0.2229, 0.2825, 0]], "relaxed_in": "r²SCAN", "starting_structure": "a calculated one from the Materials Project", "slab": {"atoms": 80, "thickness_A": 10.9, "surface_cell": {"a": 8.05, "b": 10.98, "gamma": 90.0}}}, "values": {"surface_energy_J_per_m2": 1.09, "work_function_eV": 4.63, "tensile_surface_stress_averaged_over_directions_N_per_m": 0.4, "outer_atoms_move_out_from_slab_middle_A": {"O": -0.2}, "moment_within_spheres_of_topmost_atoms_μB": {"Os": 0.66, "Co": 2.43}, "their_moment_within_spheres_in_the_crystal_μB": {"Os": 1.0, "Co": 2.73}}, "ground_state": {"method": "r²SCAN", "program": "dft", "energy_above_hull_meV_per_atom": 0, "magnetic_order": "antiferromagnetic"}, "notes_on_the_results": {"notes": ["The slab has a gap of 0.17 eV, at whose middle the Fermi level is taken.", "In r²SCAN+U (U = 2.3 eV on Co) the crystal is a metal. Here it's relaxed and cut without the U, which our slabs keep only for closed shells, or for magnets with a clear gap. The slab's d or f electrons may still have settled in other orbitals than the crystal's, which isn't checked directly.", "The remaining notes are on the crystal's structure and ground state.", "The pattern of the opposed spins is in doubt, since the order that was lowest in rougher runs seems to lack a change of structure by which the ground state gained.", "In its magnetic order, a distortion strains the crystal by up to 2.5% and shifts atoms by up to 0.03 Å, which is averaged out in the structure that is given."]}, "run_times": {"this_property": ["The learned potential PET-OMat, first guess at the structure, which DFT may not use (20 atoms): 10 s on 4 vCPUs (Intel Xeon).", "The learned potential PET-OMat, screening and relaxations of candidate slabs, 4 runs: from 63 s (at most 96 atoms, 1 face) to 7.7 min (at most 157 atoms, 6 faces) on 16 vCPUs (AMD EPYC), summing to 14 min.", "r²SCAN relaxation in a fixed cell, 4 runs (spin-polarised, cell with vacuum): from 2.5 min (60 atoms, 25 k-points, 6 steps) to 6.7 min (60 atoms, 28 k-points, 7 steps) on 16 vCPUs (AMD EPYC), summing to 18 min.", "r²SCAN single point, 7 runs (spin-polarised): from 59 s (20 atoms, 952 k-points) to 9.1 min (60 atoms, 60 k-points, cell with vacuum) on 16 vCPUs (AMD EPYC), summing to 28 min.", "r²SCAN single point with band energies, 3 runs (spin-polarised, cell with vacuum): from 4.5 min (80 atoms, 35 k-points, bands at 14 k-points) to 9.6 min (60 atoms, 60 k-points, bands at 22 k-points) on 16 vCPUs (AMD EPYC), summing to 23 min.", "Together these used 23 vCPU-hours.", "These runs were for 4 cuts of its faces together."]}}